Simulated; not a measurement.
{"formula": "Cu2TeSe3", "space_group": "Cc", "property": "elastic stiffness", "method": {"name": "r²SCAN, from the stresses under strains of about 1% with the atoms relaxed, at 0 K", "program": "dft", "known_error": "In our tests of r²SCAN on semiconductors and insulators without moments, the bulk modulus was typically 6% from the measured one (167 crystals), and the shear modulus 4%, mostly too high (57)."}, "notes": ["The constants are the independent ones, in Voigt's notation, with x along a and y in the plane of a and b.", "The first three moduli are a polycrystal's, as Hill's means of Reuss's and Voigt's bounds, and they give the sound speeds and the Debye temperature. The hydrostatic bulk modulus is a single crystal's, in the limit of zero pressure. The minimum conductivity is Cahill's estimate of what vibrations alone would carry in the same solid fully disordered, at high temperature, and isn't the crystal's.", "An elastically stable crystal can still have unstable vibrations.", "The values leave out spin–orbit coupling.", "The remaining notes are on the crystal's structure and ground state.", "r²SCAN puts Cu's and Ag's filled d levels too high, so such a compound's gap is typically 0.6 to 1.1 eV too narrow, and can close."], "caution": "Some of these results are doubtful; see the notes after them.", "values": {"bulk_modulus_GPa": 43.8, "shear_modulus_GPa": 18.3, "young_modulus_GPa": 48.2, "poisson_ratio": 0.32, "elastically_stable": true, "elastic_constants_GPa": {"C11": 83.9, "C12": 34.5, "C13": 21.6, "C22": 85.6, "C23": 26.5, "C33": 70.4, "C44": 18.7, "C55": 8.4, "C66": 27.8, "C15": 3.3, "C25": -5.1, "C35": -7.3, "C46": -8.1}, "density_g_per_cm3": 5.83, "hydrostatic_bulk_modulus_GPa": 42.5, "bulk_modulus_bounds_GPa": [42.5, 45.0], "shear_modulus_bounds_GPa": [15.2, 21.5], "universal_anisotropy_index": 2.1, "bulk_over_shear_modulus": 2.39, "young_moduli_along_x_y_z_GPa": [62.7, 64.1, 54.9], "linear_compressibilities_along_x_y_z_per_TPa": [5.94, 6.53, 11.1], "longitudinal_sound_speed_km_per_s": 3.42, "transverse_sound_speed_km_per_s": 1.77, "mean_sound_speed_km_per_s": 1.98, "debye_temperature_K": 207, "minimum_lattice_thermal_conductivity_W_per_m_K": 0.47}, "structure": {"cell": {"a": 6.773, "b": 11.558, "c": 7.581, "beta": 109.39}, "sites": [["Cu", "4a", 0, 0.0588, 0], ["Cu", "4a", 0.0455, 0.2601, 0.5172], ["Te", "4a", 0.0082, 0.3677, 0.9713], ["Se", "4a", 0.3646, 0.0604, 0.0403], ["Se", "4a", 0.406, 0.3965, 0.1572], ["Se", "4a", 0.4131, 0.2849, 0.6814]], "relaxed_in": "r²SCAN", "starting_structure": "a calculated one from the Alexandria database"}, "ground_state": {"method": "r²SCAN", "program": "dft", "energy_above_hull_meV_per_atom": 57, "magnetic_order": "none"}, "notes_on_the_results": {"notes": ["The crystal is so anisotropic that its polycrystal's shear modulus, and what follows from that, is only a rough guide."]}, "run_times": {"this_property": ["r²SCAN relaxation in a fixed cell for the elastic constants, 6 runs (12 atoms, 180 k-points): from 34 s (3 steps) to 1.8 min (6 steps) on 16 vCPUs (AMD EPYC), summing to 7.0 min.", "r²SCAN relaxation in a fixed cell for the elastic constants, 3 runs (12 atoms, 180 k-points): from 5.9 min (5 steps) to 10 min (6 steps) on 4 vCPUs (Intel Xeon), summing to 26 min.", "r²SCAN single point for the elastic constants (12 atoms, 180 k-points): 34 s on 4 vCPUs (Intel Xeon 6975P-C).", "Together these used 3.7 vCPU-hours."]}}